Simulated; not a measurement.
{"material": "Rh(111) on MgWO₄(010) (wolframite structure)", "family": "metal films on oxides and halides", "design": {"metal": "Rh(111)", "substrate": "MgWO4(010)"}, "interface": "Rh(111) on MgWO₄(010) (wolframite structure)", "metal_structure": "fcc", "model": "A clean film on a clean face, at 0 K. It is strained to a common cell with at least six of its atoms to a layer, and never to a smaller one or a multiple of that, even where the two lattices match, so it usually meets the face at many different sites. The work of adhesion is the work to part them, or twice the metal's surface energy if that is less. The contact angle follows from it by the Young–Dupré equation.", "method": "r²SCAN+rVV10 with PAW at 450 eV, in the DFT code. The learned potential PET-MAD searched for the face's reconstruction and the film's placing, and DFT relaxed the lowest that it found, with the ceramic's lower half held and the film's outer layers rigid. There is no dipole correction. Each material's crystal and surface energy, and an insulator's band edges, were calculated once beforehand, and aren't among this design's timed runs.", "check_against_measurements": {"summary": "The work of adhesion was compared with published wetting, mostly read at second hand (Harding 1970, Ogino 1973, Li 1992, Gladkikh 2015, and others). Nearly all is of liquid drops, whose works were divided by 0.78, the median ratio of the liquids' measured tensions to the calculated surface energies. On 46 pairs, changes were 0.73 J/m² off, against 0.84 for predicting none, but changes of substrate alone were no better than predicting none, and Fe, Co and Ni on silica came out about 1 J/m² too low. So the least change is supported only for a change of metal. A single contact angle, fitted to all pairs, does better, at 0.60. Pairs that reacted in the laboratory were left out, though some are allowed here, such as Ti on MgO. The angle was not scored, and the height and the barrier are unchecked. Three pairs that were found later, on Y₂O₃ and BaTiO₃, were missed by 0.4 to 0.6 J/m², and leave those figures nearly as they are. Only 16 of the listed crystals were compared, so the rest are unchecked, as are films of Sb, Bi and compounds.", "properties": {"work of adhesion": {"bar": "missed, with an error in a change of 0.73 J/m² where at most 0.45 was allowed, and 73% of signs right where 80% were needed", "least_change_taken_as_resolved": "0.8 J/m²"}}, "failed": {"a work of adhesion's change between two substrates": "an error in a change of 0.68 J/m², against a bar of 0.45 and 0.60 for predicting no change"}}, "known_limit": "The work to part is the strained film's, while the metal's surface energy is the unstrained one. The contact angle, the cap on the work of adhesion and any interface energy therefore mix the two, and may be biased where the strain changes the film's area by over 5%, as it does in this cell. The size of that bias wasn't calculated.", "warnings": ["There is no Hubbard U, and no spin unless the metal is a magnet, so electrons that pass to the oxide's cations are poorly described."], "work_of_adhesion_J_per_m2": 1.01, "work_to_part_J_per_m2": 1.01, "work_to_part_before_sides_relax_J_per_m2": 1.15, "work_to_part_by_PET_MAD_J_per_m2": 0.66, "given_back_as_sides_relax_J_per_m2": {"film": 0.06, "ceramic": 0.09}, "contact_angle_degrees": 128, "metal_surface_energy_J_per_m2": 2.67, "ceramic_surface_energy_mean_of_both_faces_J_per_m2": 0.84, "first_layer_above_highest_ceramic_atom_angstrom": 2.1, "first_layer_to_nearest_ceramic_atom": {"Rh–O": {"least_angstrom": 2.13, "mean_angstrom": 2.52, "film_atoms": 10, "film_atoms_near_the_least": 6, "near_means_within_angstrom": 0.35}, "Rh–Mg": {"least_angstrom": 2.81, "mean_angstrom": 3.09, "film_atoms": 10, "film_atoms_near_the_least": 6, "near_means_within_angstrom": 0.35}, "Rh–W": {"least_angstrom": 3.48, "mean_angstrom": 3.72, "film_atoms": 10, "film_atoms_near_the_least": 6, "near_means_within_angstrom": 0.35}}, "in_the_top_angstrom_of_a_cell_of_the_bare_face": "2 O and 1 Mg", "area_angstrom2": 68.8, "film_principal_strains": [0.0597, 0.0444], "angle_as_laid_between_film_shortest_in_plane_bond_and_face_shortest_repeat_degrees": 0.0, "k_mesh": [5, 2, 1], "electron_barrier_with_HSE06_edges_eV": 1.02, "ceramic_HSE06_gap_on_its_mesh_eV": 4.88, "barrier_range_over_the_middle_atoms_eV": 0.15, "barrier_definition": "The bulk's HSE06 conduction edge, lined up on the electrostatic potential at the slab's middle atoms, less the slab's r²SCAN+rVV10 Fermi level. The range is the span of those atoms' line-ups. That span is between single sites of a thin, relaxed slab, and isn't the mean's error. In 173 test designs the innermost atoms alone moved the mean by at most about 0.25 eV.", "bulk_HSE06_and_r2SCAN_edges_seconds_on_16_CPUs": 31, "crystals": ["MgWO₄ is indexed in P2/c, with a = 4.668 Å, b = 5.663 Å, c = 4.911 Å, β = 90.5°, as DFT relaxed it. It started from the Crystallography Open Database's entry 9013903, which PET-MAD relaxed first."], "structure_relaxed_by_PET_MAD": {"cell_angstrom": [[-4.911, 0.0, 0.0], [0.115, -14.005, 0.0], [0.0, 0.0, 29.56]], "elements": ["O", "O", "O", "O", "O", "O", "Mg", "Mg", "Mg", "W", "W", "W", "O", "O", "O", "O", "O", "O", "O", "O", "O", "O", "O", "O", "W", "W", "W", "Mg", "Mg", "Mg", "O", "O", "O", "O", "O", "O", "O", "O", "O", "O", "O", "O", "Mg", "Mg", "Mg", "W", "W", "W", "O", "O", "O", "O", "O", "O", "O", "O", "O", "O", "O", "O", "W", "W", "W", "Mg", "Mg", "Mg", "O", "O", "O", "O", "O", "O", "Rh", "Rh", "Rh", "Rh", "Rh", "Rh", "Rh", "Rh", "Rh", "Rh", "Rh", "Rh", "Rh", "Rh", "Rh", "Rh", "Rh", "Rh", "Rh", "Rh", "Rh", "Rh", "Rh", "Rh", "Rh", "Rh", "Rh", "Rh", "Rh", "Rh", "Rh", "Rh", "Rh", "Rh", "Rh", "Rh", "Rh", "Rh", "Rh", "Rh"], "positions_angstrom": [[-2.027, -8.118, 5.506], [-2.065, -3.45, 5.506], [-1.988, -12.786, 5.506], [-0.29, -5.864, 5.5], [-0.328, -1.196, 5.5], [-0.251, -10.532, 5.5], [-3.593, -9.325, 6.029], [-3.632, -4.656, 6.029], [-3.555, -13.993, 6.029], [-1.159, -6.986, 6.571], [-1.197, -2.318, 6.571], [-1.121, -11.654, 6.571], [-4.56, -8.025, 7.076], [-4.599, -3.357, 7.076], [-4.522, -12.694, 7.076], [-2.674, -5.964, 7.076], [-2.712, -1.295, 7.076], [-2.636, -10.632, 7.076], [-0.244, -5.981, 8.261], [-0.282, -1.312, 8.261], [-0.205, -10.649, 8.261], [-2.093, -8.019, 8.265], [-2.131, -3.351, 8.265], [-2.054, -12.688, 8.265], [-3.622, -7.005, 8.715], [-3.661, -2.337, 8.715], [-3.584, -11.674, 8.715], [-1.151, -9.337, 9.537], [-1.189, -4.668, 9.537], [-1.228, 0.0, 9.537], [-2.893, -5.802, 9.818], [-2.931, -1.134, 9.818], [-2.855, -10.47, 9.818], [-4.358, -8.203, 9.818], [-4.396, -3.535, 9.818], [-4.32, -12.871, 9.818], [-1.904, -8.203, 11.212], [-1.939, -3.534, 11.223], [-1.871, -12.864, 11.204], [-0.433, -5.809, 11.199], [-0.482, -1.129, 11.229], [-0.4, -10.469, 11.217], [-3.606, -9.338, 11.442], [-3.647, -4.664, 11.442], [-3.682, -0.008, 11.446], [-1.162, -7.003, 12.299], [-1.21, -2.336, 12.32], [-1.14, -11.671, 12.303], [-4.537, -8.022, 12.764], [-4.57, -3.34, 12.768], [-4.507, -12.688, 12.759], [-2.705, -5.978, 12.755], [-2.758, -1.322, 12.781], [-2.677, -10.648, 12.767], [-0.232, -5.946, 13.928], [-0.294, -1.316, 13.998], [-0.203, -10.629, 13.972], [-2.101, -8.041, 13.964], [-2.12, -3.354, 13.988], [-2.063, -12.716, 13.941], [-3.615, -6.977, 14.377], [-3.663, -2.335, 14.424], [-3.593, -11.679, 14.384], [-1.149, -9.328, 15.141], [-1.18, -4.672, 15.108], [-1.234, 0.01, 15.113], [-2.749, -5.879, 15.523], [-2.867, -1.173, 15.554], [-2.725, -10.604, 15.55], [-4.5, -8.038, 15.541], [-4.452, -3.528, 15.522], [-4.442, -12.799, 15.521], [-4.92, -1.624, 17.741], [-2.439, -0.304, 17.656], [-4.802, -4.369, 17.655], [-2.338, -3.058, 17.735], [-4.829, -7.33, 17.653], [-2.394, -5.841, 17.637], [-4.819, -10.048, 17.75], [-2.323, -8.657, 17.746], [-4.754, -12.859, 17.638], [-2.323, -11.404, 17.651], [-1.589, -1.631, 19.801], [-4.092, -0.216, 19.78], [-1.546, -4.472, 19.744], [-4.009, -3.028, 19.812], [-1.532, -7.2, 19.742], [-4.05, -5.836, 19.729], [-1.517, -10.06, 19.794], [-3.995, -8.636, 19.815], [-1.534, -12.846, 19.678], [-3.966, -11.474, 19.786], [-3.218, -1.635, 21.873], [-0.774, -0.235, 21.873], [-3.195, -4.436, 21.873], [-0.751, -3.036, 21.873], [-3.172, -7.237, 21.873], [-0.728, -5.837, 21.873], [-3.149, -10.038, 21.873], [-0.705, -8.638, 21.873], [-3.126, -12.839, 21.873], [-0.682, -11.439, 21.873], [-4.854, -1.636, 24.06], [-2.41, -0.235, 24.06], [-4.831, -4.436, 24.06], [-2.388, -3.036, 24.06], [-4.808, -7.237, 24.06], [-2.365, -5.837, 24.06], [-4.786, -10.038, 24.06], [-2.342, -8.638, 24.06], [-4.763, -12.839, 24.06], [-2.319, -11.439, 24.06]]}, "structure_relaxed_by_DFT": {"cell_angstrom": [[-4.911, 0.0, 0.0], [0.115, -14.005, 0.0], [0.0, 0.0, 29.56]], "elements": ["O", "O", "O", "O", "O", "O", "Mg", "Mg", "Mg", "W", "W", "W", "O", "O", "O", "O", "O", "O", "O", "O", "O", "O", "O", "O", "W", "W", "W", "Mg", "Mg", "Mg", "O", "O", "O", "O", "O", "O", "O", "O", "O", "O", "O", "O", "Mg", "Mg", "Mg", "W", "W", "W", "O", "O", "O", "O", "O", "O", "O", "O", "O", "O", "O", "O", "W", "W", "W", "Mg", "Mg", "Mg", "O", "O", "O", "O", "O", "O", "Rh", "Rh", "Rh", "Rh", "Rh", "Rh", "Rh", "Rh", "Rh", "Rh", "Rh", "Rh", "Rh", "Rh", "Rh", "Rh", "Rh", "Rh", "Rh", "Rh", "Rh", "Rh", "Rh", "Rh", "Rh", "Rh", "Rh", "Rh", "Rh", "Rh", "Rh", "Rh", "Rh", "Rh", "Rh", "Rh", "Rh", "Rh", "Rh", "Rh"], "positions_angstrom": [[-2.027, -8.118, 5.506], [-2.065, -3.45, 5.506], [-1.988, -12.786, 5.506], [-0.29, -5.864, 5.5], [-0.328, -1.196, 5.5], [-0.251, -10.532, 5.5], [-3.593, -9.325, 6.029], [-3.632, -4.656, 6.029], [-3.555, -13.993, 6.029], [-1.159, -6.986, 6.571], [-1.197, -2.318, 6.571], [-1.121, -11.654, 6.571], [-4.56, -8.025, 7.076], [-4.599, -3.357, 7.076], [-4.522, -12.694, 7.076], [-2.674, -5.964, 7.076], [-2.712, -1.295, 7.076], [-2.636, -10.632, 7.076], [-0.244, -5.981, 8.261], [-0.282, -1.312, 8.261], [-0.205, -10.649, 8.261], [-2.093, -8.019, 8.265], [-2.131, -3.351, 8.265], [-2.054, -12.688, 8.265], [-3.622, -7.005, 8.715], [-3.661, -2.337, 8.715], [-3.584, -11.674, 8.715], [-1.151, -9.337, 9.537], [-1.189, -4.668, 9.537], [-1.228, 0.0, 9.537], [-2.893, -5.802, 9.818], [-2.931, -1.134, 9.818], [-2.855, -10.47, 9.818], [-4.358, -8.203, 9.818], [-4.396, -3.535, 9.818], [-4.32, -12.871, 9.818], [-1.901, -8.203, 11.192], [-1.94, -3.534, 11.204], [-1.869, -12.865, 11.186], [-0.432, -5.81, 11.183], [-0.475, -1.133, 11.206], [-0.399, -10.472, 11.195], [-3.604, -9.339, 11.472], [-3.645, -4.669, 11.474], [-3.678, -0.004, 11.476], [-1.158, -7.008, 12.296], [-1.205, -2.337, 12.311], [-1.138, -11.669, 12.299], [-4.529, -8.02, 12.739], [-4.57, -3.347, 12.75], [-4.508, -12.692, 12.733], [-2.697, -5.979, 12.731], [-2.748, -1.319, 12.759], [-2.677, -10.654, 12.744], [-0.23, -5.947, 13.915], [-0.293, -1.316, 13.964], [-0.212, -10.632, 13.946], [-2.082, -8.04, 13.94], [-2.111, -3.354, 13.96], [-2.061, -12.724, 13.92], [-3.608, -6.98, 14.365], [-3.658, -2.335, 14.402], [-3.596, -11.688, 14.368], [-1.147, -9.333, 15.15], [-1.173, -4.667, 15.102], [-1.235, -0.003, 15.103], [-2.748, -5.868, 15.493], [-2.883, -1.171, 15.542], [-2.738, -10.601, 15.519], [-4.464, -8.071, 15.508], [-4.434, -3.52, 15.514], [-4.446, -12.817, 15.487], [-4.952, -1.615, 17.704], [-2.474, -0.33, 17.604], [-4.79, -4.37, 17.6], [-2.323, -3.068, 17.705], [-4.811, -7.304, 17.609], [-2.422, -5.85, 17.596], [-4.841, -10.053, 17.714], [-2.312, -8.638, 17.714], [-4.727, -12.84, 17.601], [-2.36, -11.372, 17.611], [-1.589, -1.624, 19.776], [-4.092, -0.217, 19.753], [-1.539, -4.46, 19.726], [-4.022, -3.028, 19.783], [-1.536, -7.209, 19.725], [-4.044, -5.838, 19.707], [-1.516, -10.053, 19.768], [-3.998, -8.629, 19.782], [-1.537, -12.849, 19.666], [-3.974, -11.475, 19.756], [-3.224, -1.631, 21.819], [-0.78, -0.231, 21.819], [-3.201, -4.432, 21.819], [-0.757, -3.032, 21.819], [-3.178, -7.233, 21.819], [-0.734, -5.833, 21.819], [-3.155, -10.034, 21.819], [-0.711, -8.634, 21.819], [-3.132, -12.835, 21.819], [-0.688, -11.435, 21.819], [-4.861, -1.631, 24.006], [-2.417, -0.231, 24.006], [-4.838, -4.432, 24.006], [-2.394, -3.032, 24.006], [-4.815, -7.233, 24.006], [-2.371, -5.833, 24.006], [-4.792, -10.034, 24.006], [-2.348, -8.634, 24.006], [-4.769, -12.835, 24.006], [-2.325, -11.435, 24.006]]}, "run_times": ["search of a film's placings with PET-MAD (112 atoms): 70 s on 16 vCPUs (AMD EPYC).", "r²SCAN+rVV10 relaxation of a slab, 5 runs (40 to 112 atoms): 48 to 337 s each on 16 vCPUs (AMD EPYC).", "r²SCAN+rVV10 levels of a slab (112 atoms): 67 s on 16 vCPUs (AMD EPYC)."]}